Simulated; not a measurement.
{"formula": "CsVS2", "space_group": "C2/c", "property": "lattice thermal conductivity", "of": {"temperature_K": 600}, "method": {"name": "the phonons' Boltzmann equation with three-phonon, four-phonon and isotope scattering, and wave-like tunnelling between branches, on forces from r²SCAN+rVV10", "program": "The DFT code, phono3py 4.13 and FourPhonon 1.3, with our own scripts for the force constants", "known_error": "In our test of r²SCAN near 300 K on 7 crystals with such strongly damped phonons, it was typically a factor of 1.4 from the measured value, and mostly too low."}, "notes": ["The crystal is taken as perfectly ordered, and any mixing of its elements on one kind of site, as in a solid solution, would usually lower the conductivity, and greatly if their masses differ widely.", "The conductivity is a mean over directions, for the perfect lattice as it is at 0 K, whether or not that survives to this temperature.", "The force constants were fitted to the forces in 178 randomly displaced supercells, with Born charges found by perturbation theory with r²SCAN.", "The strongest bonds set the cubic forces' share, which says little of a loosely held atom.", "The carriers' medians are weighted by the heat that each mode carries, and that of the free path needn't be the product of the other two. These medians follow whichever modes still carry the heat, so more scattering can raise them.", "The carriers' speed along a direction is only its part that way, and the figures that name no direction are of the mean.", "Branches are counted from the lowest at each wavevector.", "The phonons' mesh has 1,170 wavevectors, and a listed mode's share of the heat is that of all its equivalent wavevectors together. The modes nearest Γ also stand for the longer waves that the mesh misses, so their shares, and those of the lowest frequencies, depend on the mesh. The four-phonon rates are sampled at random, so the lifetime and share of a mode that is scattered mostly that way can be far off.", "Tunnelling between branches is in the conductivity, and is left out of the shares of the heat and of the medians.", "Wavevectors q are in the reciprocal axes of the conventional cell. After ≡ comes the shortest equivalent one."], "caution": "Some of these results are doubtful; see the notes after them.", "structure": {"cell": {"a": 7.353, "b": 12.323, "c": 5.549, "beta": 111.68}, "sites": [["Cs", "4e", 0, 0.152, 0.25], ["V", "4e", 0, 0.5018, 0.25], ["S", "8f", 0.1839, 0.4009, 0.0939]], "relaxed_in": "r²SCAN+rVV10", "starting_structure": "a calculated one, made by putting other elements into a structure from the Materials Project or the Crystallography Open Database and relaxing it with the learned potential PET-OMat"}, "values": {"conductivity_W_per_m_K": 1.1, "conductivity_by_axis_W_per_m_K": {"a": 0.76, "b": 0.39, "c": 2.4}, "principal_conductivities_W_per_m_K": [0.39, 0.5, 2.4], "isotopically_pure_conductivity_W_per_m_K": 1.1, "conductivity_in_100_nm_grains_W_per_m_K": 1.0, "conductivity_by_axis_within_one_100_nm_grain_W_per_m_K": {"a": 0.66, "b": 0.35, "c": 2.2}, "frequency_below_which_heat_is_carried_in_100_nm_grains_cm-1": {"50%": 101, "90%": 321}, "percent_of_heat_by_the_lowest_three_branches_in_100_nm_grains": 41, "lattice_thermal_diffusivity_mm2_per_s": 0.79, "isochoric_heat_capacity_MJ_per_m3_K": 1.38, "heat_carriers": {"median_free_path_nm": 4.2, "median_speed_km_per_s": 2.1, "median_lifetime_ps": 1.6, "percent_of_heat_capacity_that_carries_half_the_heat": 4.8}, "heat_carriers_along_the_best_direction": {"median_speed_km_per_s": 2.2, "median_lifetime_ps": 1.2, "percent_of_heat_capacity_that_carries_half_the_heat": 4.5}, "heat_carriers_along_the_worst_direction": {"median_speed_km_per_s": 1.3, "median_lifetime_ps": 4.8, "percent_of_heat_capacity_that_carries_half_the_heat": 0.35}, "frequency_below_which_heat_is_carried_cm-1": {"50%": 87, "90%": 320}, "percent_of_heat_by_frequency_cm-1": {"0 to 50": 45, "50 to 100": 9, "100 to 150": 12, "150 to 200": 17, "200 to 250": 6, "250 to 300": 0, "300 to 350": 6, "350 to 400": 1, "over 400": 5}, "percent_of_heat_by_branch": {"1": 18, "2": 13, "3": 14, "4": 1, "5": 1, "6": 1, "7 to 24": 53}, "modes_that_carry_the_most_heat": [{"branch": 3, "at": "q = (1/9, 0, 0)", "equivalent_wavevectors": 2, "frequency_cm-1": 15, "speed_km_per_s": 2.8, "lifetime_ps": 43, "percent_of_heat": 1.9}, {"branch": 3, "at": "q = (0, 1/5, 1/13)", "equivalent_wavevectors": 4, "frequency_cm-1": 25, "speed_km_per_s": 4.4, "lifetime_ps": 7.7, "percent_of_heat": 1.5}, {"branch": 3, "at": "q = (0, 0, 1/13)", "equivalent_wavevectors": 2, "frequency_cm-1": 24, "speed_km_per_s": 4.7, "lifetime_ps": 8.9, "percent_of_heat": 1.0}, {"branch": 3, "at": "q = (0, 1/5, 0)", "equivalent_wavevectors": 2, "frequency_cm-1": 16, "speed_km_per_s": 2.9, "lifetime_ps": 18, "percent_of_heat": 0.9}, {"branch": 3, "at": "q = (1/9, 1/5, −1/13)", "equivalent_wavevectors": 4, "frequency_cm-1": 28, "speed_km_per_s": 4.0, "lifetime_ps": 5.6, "percent_of_heat": 0.9}, {"branch": 3, "at": "q = (1/9, 1/5, 0)", "equivalent_wavevectors": 4, "frequency_cm-1": 22, "speed_km_per_s": 2.8, "lifetime_ps": 9.8, "percent_of_heat": 0.8}, {"branch": 2, "at": "q = (0, 1/5, 1/13)", "equivalent_wavevectors": 4, "frequency_cm-1": 15, "speed_km_per_s": 2.5, "lifetime_ps": 13, "percent_of_heat": 0.8}, {"branch": 3, "at": "q = (1/9, 0, −1/13)", "equivalent_wavevectors": 2, "frequency_cm-1": 26, "speed_km_per_s": 4.5, "lifetime_ps": 6.5, "percent_of_heat": 0.8}], "heat_capacity_weighted_anharmonic_linewidth_percent_of_frequency": 5.6, "that_linewidth_without_four_phonon_scattering_percent": 3.6, "cubic_forces_at_classical_thermal_displacements_percent_of_harmonic": 27, "four_phonon_percent_of_heat_carrying_phonons_scattering": 25, "tunnelling_percent_of_conductivity": 11}, "ground_state": {"method": "r²SCAN+rVV10", "program": "dft", "energy_above_hull_meV_per_atom": 66, "magnetic_order": "none"}, "notes_on_the_results": {"notes": ["The direction of the lowest principal value lies along b.", "The conductivity would be 40% higher without four-phonon scattering, and 3% lower in the relaxation-time approximation.", "Our own correction for the longest sound waves, which phono3py's mesh samples poorly, gives 6% of the conductivity.", "The grains' walls are taken to scatter every phonon. The conductivity in grains includes 0.12 W/(m K) of tunnelling, which was calculated again with the walls' scattering added to the modes' widths. The values by axis within one grain include tunnelling.", "Tunnelling isn't calculated again for the mean values without four-phonon scattering and with one isotope of each element, but is held at 0.12 W/(m K).", "By the fitted force constants, the lowest optical mode at Γ is 51 cm⁻¹, with 85% of its kinetic energy on Cs and 15% on S; and the lowest mode of the waves that double the cell, at the zone-boundary point q = (1, 0, 0) ≡ (0, 1, 0), is 16 cm⁻¹, with 47% of its kinetic energy on Cs, 30% on S and 23% on V. Under 40 cm⁻¹ the fit can be off by tens of cm⁻¹, and can hide a weak instability. A mode can be low because its atoms are heavy, so these shares needn't show which atom is held most loosely.", "At 600 K its phonons are strongly damped. Heat then also shifts their frequencies, which is left out, and can change the value by a third or more.", "A separate calculation of its harmonic spectrum, by frozen waves, found no imaginary mode at its own wavevectors.", "The remaining notes are on the crystal's structure and ground state.", "In r²SCAN+rVV10, a gap as narrow as this crystal's is often half the real one, or less."]}, "run_times": {"this_property": ["Drawing of randomly displaced supercells: 1 s on 4 vCPUs (AMD EPYC).", "r²SCAN+rVV10 single point, 182 runs: from 7 s (32 atoms, 16 k-points) to 50 s (40 atoms, 18 k-points) on 16 vCPUs, summing to 50 min.", "r²SCAN DFPT permittivity and Born charges with their ground state (8 atoms, 162 k-points, further k-points of its own for the field's response): 24 s on 16 vCPUs (AMD EPYC).", "phono3py and FourPhonon, phonon Boltzmann transport with three-phonon scattering and randomly sampled four-phonon processes, after a fit of force constants to given forces (8 atoms, 1,170 three-phonon q-points): 6.7 min on 16 vCPUs (Intel Xeon).", "Together these used 15 vCPU-hours."]}}